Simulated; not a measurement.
{"formula": "CuCr2O4", "space_group": "I4_1/amd", "property": "magnetic ground state among collinear orders", "method": {"name": "r²SCAN", "program": "dft", "known_error": "On insulators without a U in our tests, it told rightly whether a magnet has a net moment or is an antiferromagnet in 124 of 135, missed measured ordered moments by 0.4 μB on average, and gave an order to 9 of 22 that really have none. Its competing phases and elements may have used any of our builds. Put on one zero, their energies agreed within 0.13 meV per atom in nine of ten, but about one magnetic run in fifty ended in another state."}, "notes": ["The moments are spins alone, and a site's is that within a sphere whose radius is about 0.4 of its atom's shortest bond.", "r²SCAN binds monovalent Cu in oxides too weakly against divalent Cu and the metal, by about 0.1 eV for each Cu atom in our test against measurement. So it makes Cu₂O unstable against CuO and Cu, though the real one is stable."], "caution": "Some of these results are doubtful; see the notes after them.", "structure": {"origin_choice": 2, "cell": {"a": 6.012, "c": 7.776}, "sites": [["Cu", "4a", 0, 0.75, 0.125], ["Cr", "8d", 0, 0, 0.5], ["O", "16h", 0, 0.0357, 0.2472]], "relaxed_in": "r²SCAN", "starting_structure": "a measured one from the Crystallography Open Database"}, "values": {"magnetic_order": "antiferromagnetic", "kind_of_order_is_decided_in_this_method": false, "net_moment_μB_per_formula_unit": 0.0, "site_moments_μB": {"Cu": [0.53, -0.53], "Cr": [2.3, -2.3], "O": [0.04, -0.04]}, "list_of_orders": [{"order": "parallel spins on Cr with Cu opposed", "energy_meV_per_magnetic_atom": 0}, {"order": "the ground state's order (spins opposed in all of the Cr–Cr pairs at 2.90 Å, none at 3.00 Å and none at 5.79 Å)", "energy_meV_per_magnetic_atom": 4.5}, {"order": "spins opposed in half of the Cr–Cr pairs at 2.90 Å, half at 3.00 Å and none at 5.79 Å", "energy_meV_per_magnetic_atom": 8.7}, {"order": "spins opposed in half of the Cr–Cr pairs at 2.90 Å, none at 3.00 Å and all at 5.79 Å", "energy_meV_per_magnetic_atom": 24}]}, "measured": ["The measured magnetic order is ferrimagnetic, in a noncollinear pattern of Cu and Cr moments, at 11 K, by neutron diffraction, on a powder (Tomiyasu et al., arXiv:1803.06447, 2018).", "The measured net moment is 0.725 μB per formula unit, at 2 K, by SQUID magnetometry, on a powder (Suchomel et al., arXiv:1206.5760, 2012).", "The measured ordered moment of its Cr atoms is 2.61 μB, the total of its ferrimagnetic and antiferromagnetic components, at 2 K, by neutron diffraction, on a powder (Reehuis et al., 2015).", "The measured ordered moment of its Cu atoms is 0.85 μB, at 2 K, by neutron diffraction, on a powder (Reehuis et al., 2015).", "A real order can be non-collinear, or repeat over a longer distance than any of the few arrangements that are calculated.", "A measured moment includes the orbital part, which a calculation without spin–orbit coupling leaves out.", "An ordered moment that is measured by neutrons includes the orbital part, and in an antiferromagnet is lowered by zero-point fluctuations of the spins, while a calculated one is the spin within a sphere.", "Measured: net moment 0.104 μB/atom (at 2 K, by SQUID magnetometry, on a powder).", "Measured: saturation moment per atom 0.071 μB (tetragonally distorted normal spinel)."], "ground_state": {"method": "r²SCAN", "program": "dft", "energy_above_hull_meV_per_atom": 8}, "notes_on_the_results": {"notes": ["The lowest orders lie so close that the rougher and the final runs rank them differently, so the kind of order isn't decided.", "By their coarse meshes of k-points, the list's energies can be several meV off.", "In r²SCAN+U the crystal comes out ferrimagnetic instead.", "Spins are opposed in all of the Cr–Cr pairs at 2.88 Å and in none at 3.01 Å. The spins form (001) layers 1.0 Å apart, two up and two down.", "This is the lowest state found from 14 collinear starts. The list's distances and energies, per Cu or Cr atom, are from rougher runs with fewer k-points, on the structure relaxed from parallel spins. With the two compared states relaxed and with the full k-points, this state lies 1.3 meV per Cu or Cr atom below the state whose large Cr spins are parallel. The list leaves out further states, from +16.2 up.", "In its magnetic order, a distortion shifts atoms by up to 0.04 Å, which is averaged out in the structure that is given. Before that averaging, Cu has 4 O (2 at 1.94 and 2 at 1.99 Å).", "Without a U, the gap in r²SCAN of a compound with moments on an open d shell can be several times too narrow."]}}